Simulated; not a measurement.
{"formula": "La3Co2Zn4", "space_group": "C2/m", "property": "Bader charges", "method": {"name": "r²SCAN, with Bader's analysis of the density", "program": "our DFT code", "known_error": "In our tests on over 100 crystals, our DFT code's and VASP's mean charges of an element differed by 0.01 e in the median, and by about 0.3 e at most, in perchlorates, where our DFT code's match a calculation with all the electrons."}, "notes": ["A Bader charge is not an oxidation state: in a salt it's usually smaller, and in an alloy it also counts how the atoms share the space.", "Our own script averages the atoms' charges, and gives any maximum of the density on a bond between two like atoms of a non-metal or metalloid to those atoms.", "Electrons between the atoms, as in an electride, count as an atom's unless the density has a maximum there.", "The remaining notes are on the crystal's structure and ground state.", "r²SCAN puts the magnetic metals Cr, Fe and Co too low in energy beside many of their compounds, so one that has been made can seem unstable, most of all where that element is among its competing phases.", "r²SCAN can give a metal moments that are too large, or that the real one lacks, and can choose the wrong order."], "structure": {"cell": {"a": 10.975, "b": 4.429, "c": 8.461, "beta": 106.26}, "sites": [["La", "2a", 0, 0, 0], ["La", "4i", 0.3301, 0, 0.3446], ["Co", "4i", 0.3944, 0, 0.7247], ["Zn", "4i", 0.0532, 0, 0.3805], ["Zn", "4i", 0.2826, 0, 0.9421]], "relaxed_in": "r²SCAN", "starting_structure": "a calculated one from the Alexandria database"}, "values": {"mean_charges_e": {"La": 1.35, "Co": -0.77, "Zn": -0.62}, "mean_basin_volumes_Å3": {"La": 23.5, "Co": 21.1, "Zn": 21.1}}, "ground_state": {"method": "r²SCAN", "program": "our DFT code", "energy_above_hull_meV_per_atom": 116, "magnetic_order": "antiferromagnetic"}, "run_times": {"this_property": ["Our DFT code, r²SCAN single point with Bader charges (9 atoms, 480 k-points, spin-polarised): 78 s on 16 vCPUs (AMD EPYC)."]}}